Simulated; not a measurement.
{"step": "SiHF* → SiH* + F*", "face": "TaSi₂(10-12)", "about": "Part of a network of reactions for the thermal atomic layer deposition of TaSi2 on itself. The slab was cut from the crystal at rev-vdW-DF2's lattice (a = 4.800, c = 6.586 Å), and is 7.6 Å thick, with its lowest 52% of atoms held and Si outermost. In rev-vdW-DF2 it had the lowest surface energy of 24 endings of 6 low-index faces that aren't polar, each in its smallest cell, at chemical potentials midway between those of the film's equilibria with its two neighbouring solids. In rev-vdW-DF2's tests of this slab with Cl, CO and an adatom, a finer k-mesh than the energies' moved an energy of adsorption by up to 0.009 eV (0.6%), a wider cell (where the site was the same) by 0.01 eV (0.7%), and more held layers by 0.06 eV (3.8%), where the percentages are of those energies' mean size.", "method": "Plane-wave PAW DFT in our DFT code. rev-vdW-DF2 made the structures and vibrations, from starts that learned potentials proposed, and r²SCAN+rVV10, optB88-vdW and RPBE are single points on those structures. optB88-vdW is close kin to rev-vdW-DF2, so their agreement shows little, and RPBE has no dispersion, so it binds large fragments too weakly. A star marks what is adsorbed. Each fragment is alone in its cell on a clean face, where a film that grows is crowded and rough. Energies are electronic, with no zero-point energy unless they say so. The slab is Ta27Si60, with its lowest 45 atoms held, in a cell of 1.53 nm² by 22.5 Å, with a dipole correction. Its k-mesh is 2×2 shifted for structures and 3×3 shifted for energies, which are extrapolated from a Gaussian smearing of 0.2 eV. Each energy had a search for lower electronic states. rev-vdW-DF2's also tested for a magnet, and the other methods have spin only where it found one. Wavenumbers are with the slab held still, so by the reduced mass the stretch of a bond to one of its atoms is too low, by up to about half where that atom is much the lighter. Reactants and products are each at their lowest found, and apart, from runs that aren't among those timed here. Atoms count as bonded within 1.22 times the sum of their covalent radii plus 0.1 Å, and hollows of different stacking aren't told apart.", "search": "The learned potential PET-MAD began 18 scans and 40 guesses with the bonds half made, and refined the lowest, which it also tried at 24 other places. Another learned potential climbed from 32 copies of the lowest tops. DFT tried 4 of the lowest paths, and a lower one may exist. Moves between sites and conformers are taken to be faster than the step. One calculator jumped between all these structures, which is the likely cause of any warning on its trajectory's energy.", "known_errors": ["Against 15 barriers of small molecules on Ru, Rh, Ir and NiAl, derived from measurements (three are those of functionals that match molecular beams, one of them RPBE), the mean absolute error was 0.41 eV (46% of the mean size) in rev-vdW-DF2, 0.50 (55%) in r²SCAN+rVV10, 0.35 (39%) in optB88-vdW and 0.16 (18%) in RPBE. On average rev-vdW-DF2 put the 7 from the gas 0.56 eV (77%) too low, the 5 splittings on the surface 0.29 eV (31%) too low and the 3 recombinations 0.28 eV (22%) too high. In rev-vdW-DF2, 29 differences between them of over 0.2 eV (0.87 on average) were 58% off, and 86% had the right sign. So rev-vdW-DF2 missed our pass mark (0.2 eV and 25%, with differences under 50% off and 85% right in sign). RPBE met it. Trends between faces are barely tested. No measured case had a halogen, a precursor or a large ligand, or was on Mo or a silicide.", "A random 162 steps were searched again on PET-MAD alone, about three times as hard and from another seed. In rev-vdW-DF2 its top was over 0.1 eV lower (about 14% of a typical barrier) in 24, and that much higher in 11. Only 10 of the lower ones were converged saddles that lead to the products, and those were at most 0.5 eV lower.", "As a test of the program alone, VASP made r²SCAN+rVV10 single points on the same structures for 1099 steps of smaller fragments without spin. Its barriers differed from our DFT code's by a mean 0.004 eV (0.6% of their mean size), and by at most 0.03."], "outcome": "The top is a saddle that was converged on DFT's forces, with a negative curvature along its mode. DFT relaxations from its two sides gave the structures before and after it. Those could stop at 0.05 eV/Å, so either may be a shelf and no true minimum.", "top_above_the_reactants_eV": {"rev-vdW-DF2": 0.65, "r²SCAN+rVV10": 0.7, "optB88-vdW": 0.64, "RPBE": 0.67, "range": "0.06 eV, 9% of their mean size (0.06 eV without RPBE)"}, "reaction_energy_eV": {"rev-vdW-DF2": 0.04, "r²SCAN+rVV10": 0.04, "optB88-vdW": 0.09, "RPBE": -0.09, "range": "0.18 eV, of values near zero (0.05 eV without RPBE)", "signs": "differ, but only by RPBE's"}, "rates": {"about": "By transition-state theory, at kT/h over the highest in free energy of the top and the two sides, with no tunnelling, diffusion or count of equivalent paths. Where two fragments meet, a constant is per site, and is to be multiplied by both coverages. The adsorbate's atoms vibrate harmonically on a rigid slab, with imaginary modes and those under 50 cm⁻¹ raised to that, which understates the entropy of what is loosely bound.", "°C": [200, 300, 400], "forward": {"rev-vdW-DF2_zero_point_change_to_the_top_eV": -0.03, "rev-vdW-DF2_prefactor_over_the_top_at_300_°C_per_s": "3.9e+12", "log10_rate_constant_per_s": {"rev-vdW-DF2": [6.0, 7.2, 8.0], "r²SCAN+rVV10": [5.4, 6.7, 7.6], "optB88-vdW": [6.0, 7.2, 8.1], "RPBE": [5.7, 6.9, 7.8], "range": [0.6, 0.5, 0.5], "range_without_RPBE": [0.6, 0.5, 0.5]}}, "backward": {"rev-vdW-DF2_zero_point_change_to_the_top_eV": -0.01, "rev-vdW-DF2_prefactor_over_the_top_at_300_°C_per_s": "3.0e+12", "log10_rate_constant_per_s": {"rev-vdW-DF2": [6.1, 7.2, 8.0], "r²SCAN+rVV10": [5.6, 6.8, 7.6], "optB88-vdW": [6.7, 7.7, 8.4], "RPBE": [4.4, 5.8, 6.8], "range": [2.3, 1.9, 1.6], "range_without_RPBE": [1.1, 0.9, 0.8]}}}, "in_rev-vdW-DF2": {"apart": {"SiHF*": "Si to 1 Si and 2 Ta; H to 1 Ta", "F*": "F to 1 Si", "SiH*": "Si to 2 Si and 2 Ta"}, "along_the_path": {"before": {"eV_against_the_top_on_the_structures_mesh": -0.12, "parting_F1–Si2_Å": 1.76, "bonded": "F to 1 Ta; Si to 2 Si and 2 Ta"}, "top": {"eV_against_the_top_on_the_structures_mesh": 0.0, "parting_F1–Si2_Å": 2.19, "bonded": "F to 1 Ta; Si to 2 Si and 2 Ta"}, "after": {"eV_against_the_top_on_the_structures_mesh": -0.08, "parting_F1–Si2_Å": 2.77, "bonded": "F to 1 Ta; Si to 2 Si and 2 Ta"}}, "at_the_top": {"bonds_to_the_slab_Å": {"F1–Ta(s)": [2.08], "Si2–Si(s)": [2.5, 2.57], "Si2–Ta(s)": [2.58, 2.67]}, "own_bonds_Å": {"F1–Si2": 2.19, "Si2–H3": 1.49}, "bader_charge_e": -0.64, "bader_charges_e": {"F1": -0.77, "Si2": 0.72, "H3": -0.6}, "work_function_eV": {"clean": 4.94, "with_it": 4.91}, "d_band_centre_of_the_bonded_atoms_when_clean_eV": 0.59, "largest_move_of_a_slab_atom_Å": 1.04, "wavenumbers_cm-1": "133i 141 181 222 305 402 505 650 2136", "structure_Å": "F1 0.00 0.00 0.79; Si2 -0.81 2.00 0.46; H3 -0.96 2.14 1.94; Ta(s) 0.70 0.45 -1.12; Ta(s) -2.37 1.58 -1.55; Si(s) -1.44 4.15 -0.65; Si(s) 1.43 2.94 -0.37"}}, "notes_on_the_results": {"doubts": ["SiHF* moves an atom of the slab by 1.16 Å, so it doesn't simply lie on the face as that was cut.", "The top moves an atom of the slab by 1.04 Å, so it doesn't simply lie on the face as that was cut."]}, "run_times": ["a search for a fragment's poses with the learned potential PET-MAD (90 atoms): 138 s on 16 vCPUs (AMD EPYC).", "a search for a step's saddles with the learned potential PET-MAD (90 atoms): 588 s on 16 vCPUs (AMD EPYC).", "rev-vdW-DF2 search for a saddle and its ends in our DFT code, with the learned potential PET-MAD choosing the steps, 2 runs (90 atoms): 327 to 783 s each on 16 vCPUs (AMD EPYC).", "rev-vdW-DF2 relaxation of a slab in our DFT code (87 atoms): 36 s on 16 vCPUs (AMD EPYC).", "rev-vdW-DF2 single point on a slab in our DFT code, with a search for lower electronic states, 3 runs (87 to 90 atoms): 24 to 279 s each on 16 vCPUs (AMD EPYC).", "r²SCAN+rVV10 single point on a slab in our DFT code, with a search for lower electronic states, 2 runs (87 to 90 atoms): 109 to 197 s each on 16 vCPUs (AMD EPYC).", "optB88-vdW single point on a slab in our DFT code, with a search for lower electronic states, 2 runs (87 to 90 atoms): 45 to 52 s each on 16 vCPUs (AMD EPYC).", "RPBE single point on a slab in our DFT code, with a search for lower electronic states, 2 runs (87 to 90 atoms): 39 to 52 s each on 16 vCPUs (AMD EPYC).", "searches for saddles and their ends with a learned potential, and not DFT (90 atoms): 19 s on one shared H100.", "rev-vdW-DF2 force constants of an adsorbate by finite differences in our DFT code (90 atoms): 252 s on 16 vCPUs (AMD EPYC)."]}